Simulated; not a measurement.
{"fragment": "BH2OC(CH3)(CHC(CH3)(O))", "formula": "BC5H9O2", "face": "Ru(10-11)", "about": "Part of a network of reactions for the thermal atomic layer deposition of Ru on itself. The slab was cut from the crystal at rev-vdW-DF2's lattice (a = 2.711, c = 4.276 Å), and is 6.5 Å thick, with its lowest 50% of atoms held. In rev-vdW-DF2 its surface energy is 10% above that of the lowest face that was tried, (0001). In rev-vdW-DF2's tests of this slab with Cl, CO and an adatom, a finer k-mesh than the energies' moved an energy of adsorption by up to 0.02 eV (1.0%), a wider cell (where the site was the same) by 0.008 eV (0.4%), and more held layers by 0.09 eV (4.8%), where the percentages are of those energies' mean size.", "method": "Plane-wave PAW DFT. rev-vdW-DF2 made the structures and vibrations, from starts that learned potentials proposed, and r²SCAN+rVV10, optB88-vdW and RPBE are single points on those structures. optB88-vdW is close kin to rev-vdW-DF2, so their agreement shows little, and RPBE has no dispersion, so it binds large fragments too weakly. A star marks what is adsorbed. Each fragment is alone in its cell on a clean face, where a film that grows is crowded and rough. Energies are electronic, with no zero-point energy unless they say so. The slab is Ru56, with its lowest 28 atoms held, in a cell of 0.93 nm² by 22.5 Å, with a dipole correction. Its k-mesh is 2×2 shifted for structures and 3×3 for energies, which are extrapolated from a Gaussian smearing of 0.2 eV. Each energy had a search for lower electronic states. rev-vdW-DF2's also tested for a magnet, and the other methods have spin only where it found one. Free molecules and solids were relaxed in rev-vdW-DF2 too, in cells and meshes of their own, and each method has one cutoff for them and the slab. Atoms count as bonded within 1.22 times the sum of their covalent radii plus 0.1 Å, and hollows of different stacking aren't told apart. Wavenumbers are with the slab held still, so by the reduced mass the stretch of a bond to one of its atoms is too low, by up to about half where that atom is much the lighter.", "search": "The learned potential PET-MAD relaxed 112 starts, which were made by docking it at random sites. It then tried 96 changes to the lowest. Another learned potential relaxed 144 more starts. DFT relaxed 5 of the proposed structures.", "known_errors": ["Against 9 binding energies of H, O and small molecules on Ru, Rh and Ir, derived from measurements, the mean absolute error was 0.33 eV (29% of the mean size) in rev-vdW-DF2, 0.49 (43%) in r²SCAN+rVV10, 0.33 (29%) in optB88-vdW and 0.29 (25%) in RPBE. In rev-vdW-DF2, all of them were too strong. RPBE's error is mostly that of NH₃ and two alkanes, which it binds too weakly or not at all. In rev-vdW-DF2, 7 differences between them of over 0.2 eV (0.61 on average) were 25% off, and 100% had the right sign. So rev-vdW-DF2 missed our pass mark (0.2 eV and 25%, with differences under 50% off and 85% right in sign). Trends between faces are barely tested. No measured case had a halogen, a precursor or a large ligand, or was on Mo or a compound.", "A random 75 early fragments were searched again, about three times as hard and from another seed. In rev-vdW-DF2 that found a state over 0.1 eV lower (3% of a mean formation energy) in 6 of them, by at most 0.8 eV. The larger ones among them had had about 50 to 65 starts on PET-MAD, where later ones have 112."], "first_starts_that_became_something_else_on_PET-MAD": {"BHOC(CH3)(CHC(CH3)(O))* + H*": 22, "BOC(CH3)(CHC(CH3)(O))* + 2 H*": 12, "cyclo[BH2OC(CH3)CHC(CH3)O]*": 4, "BH2OC(CC(CH3)(O))(CH3)* + H*": 2, "others": 1}, "adsorption_energy_eV": {"reaction": "BH2OC(CH3)(CHC(CH3)(O))(g) → BH2OC(CH3)(CHC(CH3)(O))*", "rev-vdW-DF2": -2.92, "r²SCAN+rVV10": -3.45, "optB88-vdW": -2.75, "RPBE": -0.85, "range": "2.60 eV, 104% of their mean size (0.70 eV without RPBE)", "signs": "agree"}, "formation_energy_eV": {"reaction": "BH3(g) + 2 H2O(g) + 5 CH4(g) → BH2OC(CH3)(CHC(CH3)(O))* + 9 H2(g)", "rev-vdW-DF2": 0.64, "r²SCAN+rVV10": 0.81, "optB88-vdW": 0.72, "RPBE": 3.79, "range": "3.15 eV, 211% of their mean size (0.17 eV without RPBE)", "signs": "agree"}, "desorption": {"about": "Whole, by detailed balance with an ideal gas, assuming that every collision sticks with no barrier, on 15 sites a nm². It may react sooner. The adsorbate's atoms vibrate harmonically on a rigid slab, with imaginary modes and those under 50 cm⁻¹ raised to that, which understates the entropy of what is loosely bound.", "°C": [200, 300, 400], "rev-vdW-DF2_zero_point_change_on_adsorbing_eV": -0.17, "free_energy_of_adsorption_at_10_Pa_eV": {"rev-vdW-DF2": [-1.59, -1.29, -0.99], "r²SCAN+rVV10": [-2.12, -1.82, -1.52], "optB88-vdW": [-1.43, -1.12, -0.82], "RPBE": [0.48, 0.78, 1.08]}, "log10_rate_constant_per_s": {"rev-vdW-DF2": [-13.1, -7.5, -3.6], "r²SCAN+rVV10": [-18.7, -12.2, -7.6], "optB88-vdW": [-11.3, -6.0, -2.4], "RPBE": [8.9, 10.7, 11.9], "range": [27.6, 22.9, 19.5], "range_without_RPBE": [7.4, 6.2, 5.2]}}, "in_rev-vdW-DF2": {"bonded": "B to 2 Ru; H to 1 Ru (×2); C to 1 Ru (×3); O to 1 Ru", "bonds_to_the_slab_Å": {"B1–Ru(s)": [2.14, 2.15], "H2–Ru(s)": [1.77], "H3–Ru(s)": [1.72], "C5–Ru(s)": [2.21], "C10–Ru(s)": [2.18], "C12–Ru(s)": [2.3], "O17–Ru(s)": [1.99]}, "own_bonds_Å": {"B1–H2": 1.38, "B1–H3": 1.45, "B1–O4": 1.38, "O4–C5": 1.46, "C5–C6": 1.52, "C5–C10": 1.49, "C10–C12": 1.43, "C12–C13": 1.51, "C12–O17": 1.35}, "bader_charge_e": -0.84, "bader_charges_e": {"B1": 1.23, "O4": -1.28, "C5": 0.29, "C6": 0.03, "C10": -0.12, "C12": 0.5, "C13": 0.02, "O17": -1.02}, "work_function_eV": {"clean": 5.2, "with_it": 4.68}, "d_band_centre_of_the_bonded_atoms_when_clean_eV": -1.37, "largest_move_of_a_slab_atom_Å": 0.15, "wavenumbers_cm-1": "73 91 108 137 176 207 215 225 247 263 287 311 377 400 426 482 493 572 584 640 715 763 815 852 904 976 990 996 1015 1031 1128 1161 1171 1235 1249 1338 1346 1390 1404 1417 1424 1432 1619 1686 2905 2909 2962 3000 3030 3037 3038", "poses_and_their_eV_above_it_on_the_structures_mesh": [["B to 3 Ru; H to 1 Ru; O to 1 Ru; C to 1 Ru (×2); C to 2 Ru; O to 2 Ru", -0.01], ["B to 2 Ru; H to 1 Ru (×2); C to 1 Ru (×3); O to 1 Ru", 0.0], ["B to 2 Ru; H to 1 Ru (×2); C to 1 Ru (×3); O to 2 Ru", 0.0]], "structure_Å": "B1 0.00 0.00 1.45; H2 -0.80 1.08 1.78; H3 -0.79 -1.17 1.74; O4 1.14 0.06 2.23; C5 2.11 -0.99 1.95; C6 1.84 -2.18 2.86; H7 2.61 -2.95 2.73; H8 1.87 -1.83 3.91; H9 0.86 -2.62 2.67; C10 3.43 -0.32 2.13; H11 3.38 0.63 2.68; C12 4.70 -0.96 2.10; C13 5.86 -0.39 2.87; H14 5.79 0.70 2.97; H15 6.82 -0.64 2.38; H16 5.88 -0.85 3.88; O17 4.82 -2.28 1.83; Ru(s) -0.80 -1.41 0.04; Ru(s) -0.82 1.38 0.04; Ru(s) 1.87 -1.38 -0.21; Ru(s) 4.13 0.03 0.10; Ru(s) 4.07 -2.82 0.07"}, "doubts": ["Some of these results are doubtful; see the notes after them."], "notes_on_the_results": {"doubts": ["In DFT 1 of its 5 starts didn't stay whole, and the lowest of those became BOC(CH3)(CHC(CH3)(O))* + 2 H*, so this minimum may be a high and short-lived one, whose energy is no guide to how strongly the face binds it."]}, "run_times": ["a search for a fragment's poses with the learned potential PET-MAD (73 atoms): 570 s on 16 vCPUs (AMD EPYC).", "relaxations with a learned potential, and not DFT (73 atoms): 39 s on one shared H100.", "rev-vdW-DF2 relaxation of a slab, 6 runs (56 to 73 atoms): 27 to 262 s each on 16 vCPUs (AMD EPYC, Intel Xeon).", "rev-vdW-DF2 single point on a slab, with a search for lower electronic states, 4 runs (56 to 73 atoms): 19 to 248 s each on 16 vCPUs (AMD EPYC).", "r²SCAN+rVV10 single point on a slab, with a search for lower electronic states, 2 runs (56 to 73 atoms): 134 to 149 s each on 16 vCPUs (AMD EPYC, Intel Xeon).", "optB88-vdW single point on a slab, with a search for lower electronic states, 2 runs (56 to 73 atoms): 45 to 63 s each on 16 vCPUs (AMD EPYC, Intel Xeon).", "RPBE single point on a slab, with a search for lower electronic states, 2 runs (56 to 73 atoms): 35 to 65 s each on 16 vCPUs (AMD EPYC, Intel Xeon).", "rev-vdW-DF2 force constants of an adsorbate by finite differences in the DFT code, 3 runs (73 atoms): 441 to 1,228 s each on 16 vCPUs (AMD EPYC, Intel Xeon)."]}